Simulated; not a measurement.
{"formula": "BaSrAg2Bi2", "space_group": "P-3m1", "property": "orbital make-up of the electronic states", "method": {"name": "r²SCAN+rVV10, with Löwdin's projections of the states", "program": "our DFT code", "known_error": "In our tests on 61 crystals, our DFT code and VASP agreed within 0.05 eV on a centre and 1 point on a share nine times in ten, but another choice of orbitals often changes a share by 10 to 60% of itself, and typically moves a centre by 0.1 eV, or by 0.3 for an early metal's d and 0.7 for a metal's p."}, "notes": ["Our DFT code projects the states on free atoms' orbitals, made orthogonal by Löwdin's method, and our own script averages over energy, so counts and shares are approximate.", "A shell's centre is the mean energy of the middle 80% of its filled states, over all its element's atoms, and its marks are the means around their 10% and 90% points. Its count includes its share of the bonds, so a formally empty shell has one too.", "Energies are from the Fermi level, and states are counted down to −12 eV, or −17 for Ba 5p, Bi 6s and Bi 6p. A shell may have gaps between its marks, so its centre is a mean and needn't be a level. Weight in a distant band can pull a mark far out, and the centre too.", "Densities of states are of both spins, and are converged to about 5%, except beside narrow peaks and in dips. Those at the Fermi level are averaged over about 0.1 eV, so beside a steep edge they take in its tail.", "The rest of the states lies in shells that aren't named, such as most elements' outer s, or in no orbital, as between the atoms. Most metals' empty p shells aren't projected on, so their neighbours' counts and shares take in part of that weight.", "The empty d shells of Ba and Sr are projected on for the shares, and not for the counts.", "The d shells of Ba and Sr are wide enough to take in part of the neighbours' states, so their weight at the Fermi level can be too high.", "These states are calculated without spin–orbit coupling, which would split Ba 5p and Bi 6p."], "caution": "The crystal's structure or ground state is in some doubt; see the notes after the results.", "values": {"filled_shells": {"Ba 5p": {"electrons_per_atom": 6.0, "centre_eV": -14.35, "lower_mark_eV": -14.5, "upper_mark_eV": -14.0}, "Ag 4d": {"electrons_per_atom": 9.9, "centre_eV": -5.28, "lower_mark_eV": -5.7, "upper_mark_eV": -4.7}, "Bi 6s": {"electrons_per_atom": 1.8, "centre_eV": -11.19, "lower_mark_eV": -11.4, "upper_mark_eV": -8.7}, "Bi 6p": {"electrons_per_atom": 4.6, "centre_eV": -2.41, "lower_mark_eV": -5.1, "upper_mark_eV": -1.2}}, "states_at_the_fermi_level_per_eV_per_atom": 0.006, "mean_states_per_eV_per_atom_in_ranges_from_the_fermi_level": {"−1.5 to 0 eV": 0.31, "−0.3 to 0 eV": 0.012, "0 to 0.3 eV": 0.023, "0 to 1.5 eV": 0.46}, "shares_at_the_fermi_level_percent": {"Bi 6p": 61, "Ag 4d": 9, "Ba 5d": 6, "Sr 4d": 4, "Bi 6s": 4, "the rest": 16}, "states_at_the_fermi_level_per_eV_per_atom_of_its_element": {"Ba 5d": 0.002, "Sr 4d": 0.001, "Ag 4d": 0.001, "Bi 6s": 0.001, "Bi 6p": 0.01}}, "structure": {"cell": {"a": 4.919, "c": 8.874}, "sites": [["Ba", "1a", 0, 0, 0], ["Sr", "1b", 0, 0, 0.5], ["Ag", "2d", "1/3", "2/3", 0.2754], ["Bi", "2d", "1/3", "2/3", 0.7428]], "relaxed_in": "r²SCAN+rVV10", "starting_structure": "a calculated one from the Alexandria database"}, "ground_state": {"method": "r²SCAN+rVV10", "program": "our DFT code", "energy_above_hull_meV_per_atom": 0, "magnetic_order": "none"}, "notes_on_the_results": {"notes": ["Within 1.5 eV of the Fermi level the density of states, per eV and atom and averaged over about 0.1 eV, is highest (1.04) at −1.35 eV. It stays above half of that from −2.53 to −1.12 eV, which reaches beyond those 1.5 eV. Within 1.5 eV of the Fermi level it is lowest (0.003) at +0.05 eV.", "The remaining notes are on the crystal's structure and ground state.", "The ground state's bands, in r²SCAN+rVV10, touch or overlap only slightly, and that functional can close a real gap."]}, "run_times": {"this_property": ["Our DFT code, r²SCAN+rVV10 single point with density of states, 2 runs (6 atoms, 256 k-points, 2,048-point k-mesh for the density of states): 14 to 16 s each on 16 vCPUs (AMD EPYC).", "Of these, the runs added for the analysis of the shells (methods run: r²SCAN+rVV10) used 4.3 vCPU-minutes.", "Of these, the runs added for the analysis of the Fermi level (methods run: r²SCAN+rVV10) used 3.7 vCPU-minutes.", "A calculation may also rest on runs that weren't added for it."]}}